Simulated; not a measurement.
{"formula": "Ca2FeNb2O8", "space_group": "C2/c", "property": "effective masses", "method": {"name": "r²SCAN+U without spin–orbit coupling or phonons, as the bare bands' conductivity masses, averaged over each edge's carriers at 300 K", "program": "The DFT code and BoltzTraP2 26.3.1"}, "notes": ["A carrier's mass is the harmonic mean over directions.", "The distance to the next band is the least at one k-point, among the states within 0.1 eV of the edge.", "A density-of-states mass is that of one band with both spins which would hold as many carriers.", "The moments are held in their order, which a real crystal may have lost at 300 K. Another order, even of nearly the same energy, can halve or double a heavy mass.", "Values are capped at 50 mₑ. A heavier mass is only rough, and the interpolation's noise can make it far too light.", "These masses can depend strongly on the U, and with the same U two codes differed by a quarter in one of our tests. Real carriers in such a crystal may hop as small polarons, which are left out.", "Coordinates of k are in the reciprocal axes of the conventional cell.", "The remaining notes are on the crystal's structure and ground state.", "In our tests on oxides, the gap in r²SCAN with a U missed measured ones by 0.5 eV on average, and was about as often too wide as too narrow.", "r²SCAN+U can choose the wrong magnetic order, or give one to a crystal that really has none."], "caution": "Some of these results are doubtful; see the notes after them.", "values": {"electron_mass_mₑ": 5.9, "electron_masses_by_direction_mₑ": {"at 2° from c": 3.0, "at 2° from the normal to the bc plane": 11, "along b": 12}, "electron_density_of_states_mass_mₑ": 5.1, "effective_density_of_conduction_states_at_300_K_per_cm3": 2.9e+20, "conduction_bottom_at": "near k = (0.14, 0, −0.36)", "distance_to_the_next_conduction_band_of_its_spin_eV": 0.0, "distance_to_the_conduction_bottom_of_the_other_spin_eV": 0.13, "hole_mass_mₑ": 27, "hole_masses_by_direction_mₑ": {"along c": 16, "along b": 22, "normal to the bc plane": "over 50"}, "hole_density_of_states_mass_mₑ": 9.1, "effective_density_of_valence_states_at_300_K_per_cm3": 6.9e+20, "valence_top_at": "Γ", "distance_to_the_next_valence_band_of_its_spin_eV": 0.0, "distance_to_the_valence_top_of_the_other_spin_eV": 1.03}, "structure": {"cell": {"a": 18.822, "b": 6.332, "c": 5.418, "beta": 91.99}, "sites": [["Ca", "8f", 0.2084, 0.1817, 0.2434], ["Fe", "4e", 0, 0.1428, 0.25], ["Nb", "8f", 0.1121, 0.3489, 0.751], ["O", "8f", 0.057, 0.1509, 0.5763], ["O", "8f", 0.0712, 0.377, 0.083], ["O", "8f", 0.1839, 0.4419, 0.504], ["O", "8f", 0.184, 0.1501, 0.8394]], "relaxed_in": "r²SCAN+U (U = 2.5 eV on Fe)", "starting_structure": "a calculated one from the Materials Project"}, "ground_state": {"method": "r²SCAN+U", "program": "dft", "energy_above_hull_meV_per_atom": 89, "magnetic_order": "ferromagnetic", "kind_of_order_is_decided_in_this_method": false}, "notes_on_the_results": {"notes": ["Holes, whose edge lies at Γ: 16.2 mₑ along c, 21.7 along b and 570 normal to the bc plane, with a harmonic mean of 27.4. Their density-of-states mass, that of one band with both spins which would hold as many carriers as all their valleys do, is 9.08 mₑ. At the edge's own wavevector, the next band of its spin lies 0.23 eV lower. Among the states within 0.1 eV of the edge, that vertical distance falls to zero. The other spin's edge lies about 1.03 eV lower.", "The remaining notes are on the crystal's structure and ground state.", "The lowest calculated mixture of competing phases rests on the fitted energy of Fe, with which that metal's compounds are usually off by 0.1 eV for each of its atoms, and seldom by over 0.3. Alloys and other metal-rich compounds of Fe are left out in r²SCAN+U, and one of them might lower the mixture.", "The magnetic order is undecided, since the lowest states are too close to rank with confidence.", "The gap depends on the order: in r²SCAN+U and on the same k-points, another state, with opposed spins and no net moment, has a gap that is 0.08 eV wider."], "on_the_method": {"known_error": "We have no test on magnets or on bands as narrow as its electrons' and holes', whose masses depend strongly on the functional and the U, and whose real carriers often hop as small polarons."}}, "run_times": {"this_property": ["r²SCAN+U single point with band energies, 7 runs (26 atoms, 120 k-points, spin-polarised): from 23 s (bands at 12 k-points) to 2.0 min (bands at 320 k-points) on 16 vCPUs (AMD EPYC), summing to 6.3 min.", "BoltzTraP2, band interpolation and Boltzmann transport (26 atoms, 12 bands, 577 irreducible k-points): 39 s on 4 vCPUs (AMD EPYC).", "Together these used 1.7 vCPU-hours."]}}